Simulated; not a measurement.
{"formula": "NaCaPuF6", "space_group": "P3", "property": "electric field gradients and quadrupole couplings", "method": {"name": "r²SCAN+U (U = 1 eV on Pu)", "program": "dft", "known_error": "In our tests on 74 crystals, none a known magnet or with a U, 83 quadrupole couplings lay typically 10% from the measured ones, but small ones can be far off, and in four salts with nearly degenerate d orbitals Fe's Mössbauer splittings were mostly 1.6 to 3 times too large."}, "notes": ["The gradients are for atoms at rest. Vzz is the tensor's principal value of largest size. A coupling is the size of eQVzz/h, for the isotope's tabulated quadrupole moment Q (Stone, IAEA, INDC(NDS)-0833, 2021). A site's number counts its element's sites in the structure's order.", "Spin–orbit coupling is left out, which can move the gradients at and beside Pu. In our tests it moved some heavy elements' by next to nothing, and Bi's in Bi₂Se₃ by over half.", "The remaining notes are on the crystal's structure and ground state.", "With spin–orbit coupling a gap in r²SCAN+U is usually too narrow, so it needn't be nearer the real one than the gap without.", "r²SCAN+U can choose the wrong magnetic order, or give one to a crystal that really has none."], "caution": "Some of these results are doubtful; see the notes after them.", "structure": {"cell": {"a": 6.034, "c": 3.708}, "sites": [["Na", "1a", 0, 0, 0], ["Ca", "1b", "1/3", "2/3", 0.2383], ["Pu", "1c", "2/3", "1/3", 0.7226], ["F", "3d", 0.0839, 0.6986, 0.734], ["F", "3d", 0.3902, 0.0826, 0.225]], "relaxed_in": "r²SCAN+U (U = 1 eV on Pu)", "starting_structure": "a calculated one, made by putting other elements into a structure from the Materials Project or the Crystallography Open Database and relaxing it with the learned potential PET-OMat"}, "values": {"sites": {"Na": {"Vzz_1e21_V_per_m2": 1.34, "asymmetry": 0.13, "Vzz_axis": "along c", "isotope": "23Na", "quadrupole_coupling_size_MHz": 3.37, "highest_NQR_line_MHz": 1.69}, "Ca": {"Vzz_1e21_V_per_m2": 0.34, "asymmetry": 0.85, "isotope": "43Ca", "quadrupole_coupling_size_MHz": 0.335, "highest_NQR_line_MHz": 0.066}, "Pu": {"Vzz_1e21_V_per_m2": null}, "F1": {"Vzz_1e21_V_per_m2": 1.71, "asymmetry": 0.54}, "F2": {"Vzz_1e21_V_per_m2": -2.29, "asymmetry": 0.21}}}, "ground_state": {"method": "r²SCAN+U", "program": "dft", "energy_above_hull_meV_per_atom": 5, "magnetic_order": "antiferromagnetic"}, "notes_on_the_results": {"notes": ["In 10²¹ V/m², Vzz comes out as +8.67 (asymmetry 0.44) at Pu. That isn't given as a value, since the f shell may be partly filled, and this calculation can't be relied on for which of its orbitals are filled.", "The gradients are those of the magnetic state, whose order, uneven filling of the orbitals or slight distortion can give a site a gradient or an asymmetry that the structure's symmetry forbids. Where it makes a site's atoms differ, the largest is given. Vzz runs from +1.40 to +1.71 at F1 and from −2.29 to −1.81 at F2. An NQR line leaves out the hyperfine field of that order, which would split it.", "Where the asymmetry is near 1, Vzz's sign and axis say little.", "The remaining notes are on the crystal's structure and ground state.", "The ground state's moments on plutonium are the spins alone, without the orbital moments that spin–orbit coupling brings. The real moments on plutonium, and their order, may be quite different, or they may vanish.", "An order of the f orbitals strains the crystal by up to 0.3% and shifts atoms by up to 0.02 Å, which is averaged out in the structure that is given.", "The electrons with a U may settle in several states, and this is the lowest that a search found in this cell."]}, "run_times": {"this_property": ["r²SCAN+U single point with electric field gradients (18 atoms, 162 k-points, spin-polarised): 33 s on 16 vCPUs (AMD EPYC)."]}}